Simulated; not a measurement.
{"formula": "AgHg2InS4", "space_group": "I-42m", "property": "orbital make-up of the electronic states", "method": {"name": "r²SCAN+rVV10, with Löwdin's projections of the states", "program": "our DFT code", "known_error": "In our tests on 61 crystals, our DFT code and VASP agreed within 0.05 eV on a centre and 1 point on a share nine times in ten, but another choice of orbitals often changes a share by 10 to 60% of itself, and typically moves a centre by 0.1 eV, or by 0.3 for an early metal's d and 0.7 for a metal's p."}, "notes": ["Our DFT code projects the states on free atoms' orbitals, made orthogonal by Löwdin's method, and our own script averages over energy, so counts and shares are approximate.", "A shell's centre is the mean energy of the middle 80% of its filled states, over all its element's atoms, and its marks are the means around their 10% and 90% points. Its count includes its share of the bonds, so a formally empty shell has one too.", "Energies are from the valence-band top, and states are counted down to −12 eV, or −17 for Hg 5d, In 5s, In 5p and S 3p. A shell may have gaps between its marks, so its centre is a mean and needn't be a level. Weight in a distant band can pull a mark far out, and the centre too.", "The shares of the highest filled and the lowest empty state are means over any states that are degenerate with them. Those within 0.3 eV can differ, since a flatter band nearby can outweigh that state.", "These states are calculated without spin–orbit coupling, which would split Hg 5d and In 5p.", "The remaining notes are on the crystal's structure and ground state.", "The ground state's two gaps alone don't show whether spin–orbit coupling has inverted the bands.", "r²SCAN+rVV10 puts Cu's and Ag's filled d levels too high, so such a compound's gap is typically 0.6 to 1.1 eV too narrow, and can close."], "caution": "Some of these results are doubtful; see the notes after them.", "values": {"filled_shells": {"Ag 4d": {"electrons_per_atom": 9.8, "centre_eV": -2.93, "lower_mark_eV": -4.1, "upper_mark_eV": -1.0}, "Hg 5d": {"electrons_per_atom": 10.0, "centre_eV": -6.63, "lower_mark_eV": -7.1, "upper_mark_eV": -4.9}, "In 5s": {"electrons_per_atom": 0.9, "centre_eV": -7.04, "lower_mark_eV": -13.5, "upper_mark_eV": -3.5}, "In 5p": {"electrons_per_atom": 1.6, "centre_eV": null, "lower_mark_eV": null, "upper_mark_eV": -1.8}, "S 3p": {"electrons_per_atom": 4.9, "centre_eV": -2.92, "lower_mark_eV": -6.2, "upper_mark_eV": -0.8}}, "shares_within_0.3_eV_of_the_valence_band_top_percent": {"S 3p": 72, "Ag 4d": 19, "Hg 5d": 6, "the rest": 3}, "shares_within_0.3_eV_of_the_conduction_band_bottom_percent": {"S 3p": 20, "In 5s": 11, "Ag 4d": 2, "Hg 5d": 1, "the rest": 66}, "shares_of_the_highest_filled_state_percent": {"S 3p": 73, "Ag 4d": 19, "Hg 5d": 6, "In 5p": 1, "the rest": 2}, "shares_of_the_lowest_empty_state_percent": {"In 5s": 14, "S 3p": 7, "the rest": 80}}, "structure": {"cell": {"a": 5.883, "c": 11.514}, "sites": [["Ag", "2a", 0, 0, 0], ["Hg", "4d", 0, 0.5, 0.25], ["In", "2b", 0, 0, 0.5], ["S", "8i", 0.2457, 0.2457, 0.3789]], "relaxed_in": "r²SCAN+rVV10", "starting_structure": "a calculated one from the Alexandria database"}, "ground_state": {"method": "r²SCAN+rVV10", "program": "our DFT code", "energy_above_hull_meV_per_atom": 23, "magnetic_order": "none"}, "notes_on_the_results": {"notes": ["Part of In 5p lies far down, among the s bands, which pull its lower mark down to −13.0 eV, and can pull its centre too, which comes out at −6.37 eV, so neither is given as a value.", "At the conduction-band bottom the band is so light that few k-points lie near it, so the shares within 0.3 eV of it may be off by 10 points.", "The rest of the states lies in shells that aren't named, such as most elements' outer s, or in no orbital, as between the atoms. At the conduction-band bottom it is so large that the named shells are a poor description. Most metals' empty p shells aren't projected on, so their neighbours' counts and shares take in part of that weight."]}, "run_times": {"this_property": ["Our DFT code, r²SCAN+rVV10 single point with density of states (8 atoms, 6×6×6 k-mesh, 11×11×11 k-mesh for the density of states): 15 s on 16 vCPUs (AMD EPYC)."]}}